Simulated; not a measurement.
{"property": "core-level binding energies and their shifts (XPS)", "surface": "amorphous HfO₂ with 6.7 OH per nm²", "species": "SiH3(NEt2) ((diethylamino)silane), adsorbed whole. Its N is bonded to 1 Hf of the surface.", "structure_from": "r²SCAN+rVV10 in our DFT code relaxed it, after a search with a learned potential. It's the lowest structure found in which the adsorbate stays whole, and its reactions, which may lead lower, weren't searched for. In that functional it lies at -1.13 eV from the clean slab and the free adsorbate.", "series": ["Core levels after adsorption of the monoaminosilanes on amorphous HfO₂ with 6.7 OH per nm², changing the amino group", "Core levels after adsorption of SiH3(NEt2) on hydroxylated amorphous oxides, changing the oxide"], "slab": "The slab was cut from a glass that the learned potential PET-MAD-S 1.6 quenched from the melt, and that r²SCAN+rVV10 relaxed to zero stress. Its lower part is held, and carries three split water molecules. That potential placed the water, and annealed the slab, and r²SCAN+rVV10 then chose among several forms. Here its cell has 63 O, 28 Hf, 27 H, Si, 4 C and N in all, on 1.19 nm², which makes 0.84 of the added species per nm². This is one patch of 1.2 nm² of one glass, whose sites differ from each other and from other patches'.", "definition": "A binding energy is the energy that takes one electron out of that atom's core shell, with the other electrons relaxed and the nuclei held, as in the main line of an X-ray photoelectron spectrum (XPS). It counts from the clean face's vacuum level, with the substrate's own lines held where they are on the clean face, as spectra are aligned in practice. A measured spectrum counts from the sample's Fermi level, and so lies several eV lower, so it's the distances between the lines here, the substrate's included, that compare with one. A shift is this line less the other, so that a positive one is a higher binding energy. Its initial-state part is the change in the depth of the shell's Kohn–Sham level without a hole, and its final-state part is the rest, which is negative where the hole is better screened. Satellites, multiplets and vibrations are left out.", "method": "Plane-wave PAW DFT in VASP 6.6.1, in r²SCAN, HSE06 and PBEsol, all on that one structure, with a cutoff of 450 eV, real-space projectors, Gaussian smearing of 0.05 eV, the Γ point, and the Coulomb kernel cut off across the vacuum. The PAW files are O, Hf_sv_GW, H, Si_GW, C and N_GW. Each energy is the difference of two self-consistent total energies, with and without the hole (ΔSCF). The hole is spherical and has no spin, and the rest of the core is frozen. The runs have no spin. The electron leaves the slab. Our own classical correction turns the thin slab, with a hole in every cell, into a thick solid with one hole. It treats the hole as a charge in a layered dielectric (after Komsa and Pasquarello, Phys. Rev. Lett. 110, 095505, 2013), whose permittivity is the slab's own answer to a field in r²SCAN. With a hole the bands' fillings are held, with few or no empty bands, so VASP's warnings of too few bands and of their order are expected. The energy is minimised until a step gains under 3 meV, or for at most 16 steps (twice, if those still gain over 30), in PBEsol from the ground state's orbitals, and then in each other functional from the last one's. That aims at the state which grows out of the ground state, though where the hole pulls an empty level down, electrons can drift into it. Charges are Bader's, from critic2, and count the hole's own. They're only a rough guide to a shift, since a hole makes its atom's basin swell, and the border between two atoms of one element moves easily. So a species' gain of Bader electrons overstates what the hole draws from the slab, most of all where its atom is bonded to the surface. A bond here is a distance within about 0.4 Å of the sum of two covalent radii.", "scale": "The calculation gives only differences, so each functional is made to match one measured line of each element, which no shift depends on: Si 2p3/2 at 107.1 eV in SiH4 gas (our estimate from the 107.3 eV that Ozaki et al., 2016 give for Si 2p, which we take for the doublet's centre); N 1s at 405.52 eV in NH3 gas (as given by Jana and Herbert, 2023); C 1s at 290.84 eV in CH4 gas (as given by Wang and Chong, 2025); Hf 4f7/2 at 14.2 eV from the Fermi level in hafnium (as given by the X-Ray Data Booklet), with HSE06 made to match r²SCAN on HfCl4 gas instead; O 1s at 539.9 eV in H2O gas (as given by Ozaki et al., 2016). ", "known_errors": "Our lab check was on OH, water and small molecules on oxides, half of them on TiO₂. r²SCAN missed 14 measured shifts between two lines of one element in one sample by 0.30 eV on average, or 11% of their mean size (HSE06 by 0.31 eV and PBEsol by 0.29 eV), and by 1.1 at most, and had the right sign in 14 of the 14 of 0.2 eV or more. It missed 4 distances between lines of unlike elements by 0.34 eV on average, or 0.16% (HSE06 by 0.26 eV and PBEsol by 0.53 eV), and by 0.5 at most. That met our own marks. It had no case like this one, with such a species on this sort of substrate, so these values' errors may be larger. A transition metal's own line in a compound is less sure: r²SCAN missed 6 measured shifts of Ti, Cr, Fe and Co between gases by 0.45 eV on average, or 18% (HSE06 by 0.30 eV). The scale of Hf is set in a metallic crystal, and carries over to other materials less well. On such scales r²SCAN's binding energies of gases were off from measurements by -0.1 to +0.1 eV for Sn, -1.2 to -0.3 eV for Ti, -1.1 to -0.3 eV for Cr, +0.3 to +0.4 eV for Fe and +0.2 to +0.9 eV for Co (at most 0.3%), and no other element was tested. A distance between such a line and another element's has that error too, and shifts between like compounds should be surer. On the molecules by which we chose the PAW files, r²SCAN's shifts differed on average from those of all-electron PySCF, whose whole core relaxes, by 0.18 eV for Si (7%; 6 molecules; 0.11 eV in the final-state part alone), 0.04 eV for N (1%; 8 molecules; 0.02 eV in the final-state part alone), 0.05 eV for C (1%; 10 molecules; 0.03 eV in the final-state part alone), 0.04 eV for Hf (2%; 3 molecules; 0.25 eV in the final-state part alone) and 0.03 eV for O (2%; 8 molecules; 0.05 eV in the final-state part alone). In tests on a few insulators and semiconductors, a line moved by 0.03 eV on average and 0.16 at most with the holes twice as far apart, at the same coverage (21 holes, in PBEsol); by 0.03 eV on average and 0.10 at most with a thicker slab (9 holes, in PBEsol); by 0.01 eV on average and 0.08 at most with a finer k-mesh (15 holes, in PBEsol); by 0.03 eV on average and 0.13 at most with a cutoff of 600 eV and exact projectors (9 holes, in r²SCAN). Between our thin slabs of one compound, the distance of the substrate's own lines from each other varies by up to about 0.4 eV (0.7 in SrTiO₃). No shift of a surface species from a free molecule was checked against measurements, and such a one also has the error of the face's vacuum level. The lines are for this coverage, and include the field of the species in the other cells. In three PBEsol tests outside metals, a quarter of the coverage moved a line by 0.14 to 0.37 eV, or 14 to 27% of the species' change to the vacuum level. A line also depends on its structure: bonds 0.02 Å shorter moved one molecule's Hf 4f by 0.22 eV.", "substrate": {"about": "Its own lines are of a hole on one atom near the clean slab's middle, which is only 6 Å under its outermost atoms, moved by their initial-state shifts to the mean of that element's atoms there.", "binding_energy_eV": {"Hf 4f7/2": {"r²SCAN": 20.53, "HSE06": 20.5, "PBEsol": 20.19}, "O 1s": {"r²SCAN": 534.35, "HSE06": 534.35, "PBEsol": 534.51}}, "standard_deviation_of_those_atoms'_levels_in_r²SCAN_eV": {"Hf": 0.2, "O": 0.3}, "electronic_permittivity_in_the_slab's_middle_in_r²SCAN": 4.4, "change_of_the_vacuum_level_from_the_clean_face's_in_r²SCAN_eV": -0.34}, "lines": [{"line": "Si 2p3/2", "atom": "Si1", "which_is": "Si in SiH3(NEt2), bonded to 3 H and N", "atoms_like_it_with_itself": 1, "bond_lengths_ang": {"H": [1.47, 1.48, 1.49], "N": [1.78]}, "height_over_the_clean_face's_outermost_heavy_atom_ang": -0.9, "binding_energy_eV": {"r²SCAN": 105.71, "HSE06": 105.77, "PBEsol": 105.59}, "shifts": [{"from": "free SiH3(NEt2)'s Si bonded to 3 H and N", "eV": {"r²SCAN": -0.84, "HSE06": -0.8, "PBEsol": -0.93}, "initial-state_part_in_r²SCAN_eV": 0.53, "final-state_part_in_r²SCAN_eV": -1.37}], "in_r²SCAN": {"bader_charge_without_and_with_the_hole_e": [2.72, 2.03], "species'_gain_of_bader_electrons_with_the_hole": 0.15, "correction_for_the_hole's_images_already_included_eV": 2.73}}, {"line": "N 1s", "atom": "N2", "which_is": "N in SiH3(NEt2), bonded to 2 C and Si, and to Hf of the surface", "atoms_like_it_with_itself": 1, "bond_lengths_ang": {"C": [1.49, 1.49], "Si": [1.78], "surface Hf": [2.68]}, "height_over_the_clean_face's_outermost_heavy_atom_ang": -0.8, "binding_energy_eV": {"r²SCAN": 403.53, "HSE06": 403.61, "PBEsol": 403.62}, "shifts": [{"from": "free SiH3(NEt2)'s N bonded to 2 C and Si", "eV": {"r²SCAN": -0.43, "HSE06": -0.37, "PBEsol": -0.51}, "initial-state_part_in_r²SCAN_eV": 0.94, "final-state_part_in_r²SCAN_eV": -1.37}], "in_r²SCAN": {"bader_charge_without_and_with_the_hole_e": [-1.49, -1.32], "species'_gain_of_bader_electrons_with_the_hole": 0.15, "correction_for_the_hole's_images_already_included_eV": 2.79}}, {"line": "C 1s", "atom": "C3", "which_is": "C in SiH3(NEt2), bonded to 2 H, N and C", "atoms_like_it_with_itself": 2, "bond_lengths_ang": {"H": [1.09, 1.09], "N": [1.49], "C": [1.52]}, "height_over_the_clean_face's_outermost_heavy_atom_ang": -0.1, "binding_energy_eV": {"r²SCAN": 290.4, "HSE06": 290.46, "PBEsol": 290.34}, "shifts": [{"from": "free SiH3(NEt2)'s C bonded to 2 H, N and C", "eV": {"r²SCAN": -1.0, "HSE06": -0.96, "PBEsol": -1.08}, "initial-state_part_in_r²SCAN_eV": 0.23, "final-state_part_in_r²SCAN_eV": -1.23}], "in_r²SCAN": {"bader_charge_without_and_with_the_hole_e": [0.29, -0.77], "species'_gain_of_bader_electrons_with_the_hole": 0.11, "range_of_the_like_atoms'_initial-state_shifts_from_this_one_eV": [0.0, 0.08], "correction_for_the_hole's_images_already_included_eV": 2.85}}, {"line": "C 1s", "atom": "C4", "which_is": "C in SiH3(NEt2), bonded to 3 H and C", "atoms_like_it_with_itself": 2, "bond_lengths_ang": {"H": [1.09, 1.09, 1.09], "C": [1.52]}, "height_over_the_clean_face's_outermost_heavy_atom_ang": -0.6, "binding_energy_eV": {"r²SCAN": 289.45, "HSE06": 289.47, "PBEsol": 289.37}, "shifts": [{"from": "free SiH3(NEt2)'s C bonded to 3 H and C", "eV": {"r²SCAN": -1.04, "HSE06": -1.02, "PBEsol": -1.14}, "initial-state_part_in_r²SCAN_eV": 0.16, "final-state_part_in_r²SCAN_eV": -1.2}], "in_r²SCAN": {"bader_charge_without_and_with_the_hole_e": [0.09, -1.13], "species'_gain_of_bader_electrons_with_the_hole": 0.1, "range_of_the_like_atoms'_initial-state_shifts_from_this_one_eV": [0.0, 0.18], "correction_for_the_hole's_images_already_included_eV": 2.77}}, {"line": "Hf 4f7/2", "atom": "Hf5", "which_is": "surface Hf bonded to 6 O, and to N of the species", "atoms_like_it_with_itself": 1, "bond_lengths_ang": {"O": [2.01, 2.06, 2.09, 2.11, 2.22, 2.26], "species N": [2.68]}, "height_over_the_clean_face's_outermost_heavy_atom_ang": -3.2, "binding_energy_eV": {"r²SCAN": 20.84, "HSE06": 20.84, "PBEsol": 20.47}, "shifts": [{"from": "the substrate's own line", "eV": {"r²SCAN": 0.31, "HSE06": 0.34, "PBEsol": 0.28}, "initial-state_part_in_r²SCAN_eV": 0.31, "final-state_part_in_r²SCAN_eV": 0.0}], "in_r²SCAN": {"bader_charge_without_and_with_the_hole_e": [2.62, 2.75], "correction_for_the_hole's_images_already_included_eV": 2.46}}], "agreement_of_the_functionals": {"shifts_whose_sign_they_agree_on": 5, "shifts_whose_sign_they_disagree_on": 0, "their_mean_span": "0.11 eV, or 16% of the shifts' mean size"}, "clean_face's_top_atoms'_binding_energies_in_r²SCAN_eV": ["Hf bonded to 6 O, 3.3 Å deep: 20.79", "Hf bonded to 7 O, 3.3 Å deep: 20.74"], "structure": {"about": "In Å, with z along the outward normal. The atoms with lines are numbered, and the rest of the species and the slab's nearest atoms follow.", "cell_ang": [[11.045, 0.0, 0.0], [-0.301, 10.819, 0.0], [0.0, 0.0, 25.0]], "atoms": ["Si1 0.00 0.00 0.00", "N2 -1.70 -0.51 0.09", "C3 -1.82 -1.87 0.71", "C4 -2.40 1.88 0.28", "Hf5 -2.60 -1.08 -2.37", "H 0.33 0.72 1.27", "H 0.13 0.99 -1.09", "H 0.91 -1.15 -0.13", "C -2.52 0.47 0.84", "C -1.16 -2.05 2.07", "H -3.09 2.54 0.82", "H -2.67 1.92 -0.78", "H -1.40 2.29 0.41", "H -2.23 0.48 1.90", "H -3.55 0.13 0.79", "H -1.40 -2.60 0.01", "H -2.89 -2.09 0.79", "H -1.57 -1.37 2.82", "H -1.34 -3.07 2.41", "H -0.08 -1.90 2.03", "O -3.55 -1.58 -4.07", "O -1.68 0.49 -3.34", "O -0.57 -1.54 -2.27", "O -4.22 -1.47 -1.06", "O -3.97 0.67 -2.48", "H -4.36 -2.41 -0.87", "O -2.28 -3.29 -2.76", "H -4.62 -6.92 1.32", "H 3.24 -1.32 -0.23", "H 5.34 1.49 0.93", "O 0.43 1.93 -3.48", "O -1.96 -7.36 -2.84", "O 5.44 1.54 -0.02", "O 2.08 0.00 -2.61", "Hf 0.24 -0.17 -3.67", "Hf 2.36 2.08 -2.51", "O -3.64 -4.43 -0.68", "O 1.78 -3.43 -1.78", "H 2.15 2.91 -0.06", "O -4.35 -6.78 -1.77", "O 3.88 -1.37 -0.95", "O 2.84 2.33 -0.42", "O 1.24 3.80 -1.83", "O -5.37 -6.55 0.86"]}, "run_times": ["the ground state of a slab in VASP, in PBEsol and then r²SCAN and then HSE06, with its answer to a field (124 atoms): 1,801 s on 16 vCPUs (Intel Xeon).", "a core hole of a slab in VASP, in PBEsol and then r²SCAN and then HSE06, 5 runs (124 atoms): 1,269 to 2,147 s each on 16 vCPUs (AMD EPYC, Intel Xeon)."]}